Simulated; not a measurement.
{"series": "Ions by the loss of Br from GeCl₃₋ₙBrₙ, in the gas", "what_changes": "the number of Cl ligands that Br replaces, n", "about": "These values are gathered from the members' own records, and the series may have further members that aren't given here. A pair of members is compared in the methods that have both. The methods disagree on it if two put it in opposite orders, each by more than any stated margin, and it's otherwise too close to tell if one is within that margin. Signs are counted likewise. A percentage is null where the mean size is within the margin. Agreement between methods doesn't show that they're right.", "quantities": [{"quantity": "the threshold at 0 K of dissociative attachment, with the electron on what is lost, in eV", "methods_and_checks": ["A threshold is the least energy that an electron has to bring for the parts at rest, with no barrier or resonance calculated, and a negative one means that the step gives out energy. Single points in PySCF, in a triple-zeta basis with diffuse functions (quadruple zeta for CCSD(T)), on ωB97X-D3(BJ) structures, with a shared spin–orbit shift and, unless the value is vertical, zero-point energy. A member may never have been made. Each ion has the lowest form that any start reached. Other isomers weren't searched for, and may lie lower. Thresholds of attachment aren't checked against measurements."], "members": [{"member": "e⁻ + GeCl2Br → GeCl2 + Br⁻", "ωB97M-V": -1.97, "PBE0-D3(BJ)": -1.75, "r²SCAN-D4": -1.71, "B2GP-PLYP-D3(BJ)": -1.84, "CCSD(T)": -1.94}, {"member": "e⁻ + GeClBr2 → GeClBr + Br⁻", "ωB97M-V": -1.91, "PBE0-D3(BJ)": -1.7, "r²SCAN-D4": -1.67, "B2GP-PLYP-D3(BJ)": -1.79, "CCSD(T)": -1.89}, {"member": "e⁻ + GeBr3 → GeBr2 + Br⁻", "ωB97M-V": -1.85, "PBE0-D3(BJ)": -1.65, "r²SCAN-D4": -1.62, "B2GP-PLYP-D3(BJ)": -1.74, "CCSD(T)": -1.84}], "agreement": {"margin": 0.05, "all methods": {"on_each_member's_sign": {"agree": 3, "disagree": 0}, "on_each_pair's_order": {"agree": 1, "disagree": 0, "too_close_to_tell": 2}}, "PBE0-D3(BJ) against ωB97M-V": {"on_each_member's_sign": {"agree": 3, "disagree": 0}, "on_each_pair's_order": {"agree": 1, "disagree": 0, "too_close_to_tell": 2}, "mean_difference": 0.21, "mean_absolute_difference_as_percent_of_the_mean_size": 11.0, "mean_absolute_difference_in_changes_between_members_as_percent_of_their_mean_size": 16.7}, "r²SCAN-D4 against ωB97M-V": {"on_each_member's_sign": {"agree": 3, "disagree": 0}, "on_each_pair's_order": {"agree": 1, "disagree": 0, "too_close_to_tell": 2}, "mean_difference": 0.243, "mean_absolute_difference_as_percent_of_the_mean_size": 12.7, "mean_absolute_difference_in_changes_between_members_as_percent_of_their_mean_size": 25.0}, "B2GP-PLYP-D3(BJ) against ωB97M-V": {"on_each_member's_sign": {"agree": 3, "disagree": 0}, "on_each_pair's_order": {"agree": 1, "disagree": 0, "too_close_to_tell": 2}, "mean_difference": 0.12, "mean_absolute_difference_as_percent_of_the_mean_size": 6.3, "mean_absolute_difference_in_changes_between_members_as_percent_of_their_mean_size": 16.7}, "CCSD(T) against ωB97M-V": {"on_each_member's_sign": {"agree": 3, "disagree": 0}, "on_each_pair's_order": {"agree": 1, "disagree": 0, "too_close_to_tell": 2}, "mean_difference": 0.02, "mean_absolute_difference_as_percent_of_the_mean_size": 1.0, "mean_absolute_difference_in_changes_between_members_as_percent_of_their_mean_size": 16.7}}}, {"quantity": "the threshold at 0 K of dissociative ionisation, in eV", "methods_and_checks": ["A threshold is the least energy that an electron has to bring for the parts at rest, with no barrier or resonance calculated, and a negative one means that the step gives out energy. Single points in PySCF, in a triple-zeta basis with diffuse functions (quadruple zeta for CCSD(T)), on ωB97X-D3(BJ) structures, with a shared spin–orbit shift and, unless the value is vertical, zero-point energy. A member may never have been made. Each ion has the lowest form that any start reached. Other isomers weren't searched for, and may lie lower. The check that follows covers only the members that are marked as within it. On 16 measured thresholds of dissociative ionisation (of halomethanes, three hydrides and three carbonyls), ωB97M-V is off by a mean of 0.25 eV (2.1%), which passes the limit of 3% that was set beforehand, as do its trends."], "members": [{"member": "e⁻ + GeCl2Br → GeCl2⁺ + Br + 2 e⁻", "ωB97M-V": 11.39, "PBE0-D3(BJ)": 11.54, "r²SCAN-D4": 11.61, "B2GP-PLYP-D3(BJ)": 11.48, "CCSD(T)": 11.48}, {"member": "e⁻ + GeClBr2 → GeClBr⁺ + Br + 2 e⁻", "ωB97M-V": 11.18, "PBE0-D3(BJ)": 11.33, "r²SCAN-D4": 11.39, "B2GP-PLYP-D3(BJ)": 11.26, "CCSD(T)": 11.26}, {"member": "e⁻ + GeBr3 → GeBr2⁺ + Br + 2 e⁻", "ωB97M-V": 11.01, "PBE0-D3(BJ)": 11.15, "r²SCAN-D4": 11.21, "B2GP-PLYP-D3(BJ)": 11.08, "CCSD(T)": 11.08}], "agreement": {"margin": 0.05, "all methods": {"on_each_member's_sign": {"agree": 3, "disagree": 0}, "on_each_pair's_order": {"agree": 3, "disagree": 0}}, "PBE0-D3(BJ) against ωB97M-V": {"on_each_member's_sign": {"agree": 3, "disagree": 0}, "on_each_pair's_order": {"agree": 3, "disagree": 0}, "mean_difference": 0.147, "mean_absolute_difference_as_percent_of_the_mean_size": 1.3, "mean_absolute_difference_in_changes_between_members_as_percent_of_their_mean_size": 2.6}, "r²SCAN-D4 against ωB97M-V": {"on_each_member's_sign": {"agree": 3, "disagree": 0}, "on_each_pair's_order": {"agree": 3, "disagree": 0}, "mean_difference": 0.21, "mean_absolute_difference_as_percent_of_the_mean_size": 1.9, "mean_absolute_difference_in_changes_between_members_as_percent_of_their_mean_size": 5.3}, "B2GP-PLYP-D3(BJ) against ωB97M-V": {"on_each_member's_sign": {"agree": 3, "disagree": 0}, "on_each_pair's_order": {"agree": 3, "disagree": 0}, "mean_difference": 0.08, "mean_absolute_difference_as_percent_of_the_mean_size": 0.7, "mean_absolute_difference_in_changes_between_members_as_percent_of_their_mean_size": 5.3}, "CCSD(T) against ωB97M-V": {"on_each_member's_sign": {"agree": 3, "disagree": 0}, "on_each_pair's_order": {"agree": 3, "disagree": 0}, "mean_difference": 0.08, "mean_absolute_difference_as_percent_of_the_mean_size": 0.7, "mean_absolute_difference_in_changes_between_members_as_percent_of_their_mean_size": 5.3}}}, {"quantity": "the threshold at 0 K of dissociative attachment, with the electron on what remains, in eV", "methods_and_checks": ["A threshold is the least energy that an electron has to bring for the parts at rest, with no barrier or resonance calculated, and a negative one means that the step gives out energy. Single points in PySCF, in a triple-zeta basis with diffuse functions (quadruple zeta for CCSD(T)), on ωB97X-D3(BJ) structures, with a shared spin–orbit shift and, unless the value is vertical, zero-point energy. A member may never have been made. Each ion has the lowest form that any start reached. Other isomers weren't searched for, and may lie lower. Thresholds of attachment aren't checked against measurements."], "members": [{"member": "e⁻ + GeCl2Br → GeCl2⁻ + Br", "ωB97M-V": -0.16, "PBE0-D3(BJ)": 0.03, "r²SCAN-D4": 0.09, "B2GP-PLYP-D3(BJ)": -0.03, "CCSD(T)": -0.12}, {"member": "e⁻ + GeClBr2 → GeClBr⁻ + Br", "ωB97M-V": -0.2, "PBE0-D3(BJ)": -0.01, "r²SCAN-D4": 0.05, "B2GP-PLYP-D3(BJ)": -0.06, "CCSD(T)": -0.17}, {"member": "e⁻ + GeBr3 → GeBr2⁻ + Br", "ωB97M-V": -0.24, "PBE0-D3(BJ)": -0.04, "r²SCAN-D4": 0.01, "B2GP-PLYP-D3(BJ)": -0.1, "CCSD(T)": -0.22}], "agreement": {"margin": 0.05, "all methods": {"on_each_member's_sign": {"agree": 0, "disagree": 1, "too_close_to_tell": 2}, "on_each_pair's_order": {"agree": 1, "disagree": 0, "too_close_to_tell": 2}}, "PBE0-D3(BJ) against ωB97M-V": {"on_each_member's_sign": {"agree": 0, "disagree": 0, "too_close_to_tell": 3}, "on_each_pair's_order": {"agree": 1, "disagree": 0, "too_close_to_tell": 2}, "mean_difference": 0.193, "mean_absolute_difference_as_percent_of_the_mean_size": 96.7, "mean_absolute_difference_in_changes_between_members_as_percent_of_their_mean_size": 12.5}, "r²SCAN-D4 against ωB97M-V": {"on_each_member's_sign": {"agree": 0, "disagree": 1, "too_close_to_tell": 2}, "on_each_pair's_order": {"agree": 1, "disagree": 0, "too_close_to_tell": 2}, "mean_difference": 0.25, "mean_absolute_difference_as_percent_of_the_mean_size": 125.0, "mean_absolute_difference_in_changes_between_members_as_percent_of_their_mean_size": 0.0}, "B2GP-PLYP-D3(BJ) against ωB97M-V": {"on_each_member's_sign": {"agree": 2, "disagree": 0, "too_close_to_tell": 1}, "on_each_pair's_order": {"agree": 1, "disagree": 0, "too_close_to_tell": 2}, "mean_difference": 0.137, "mean_absolute_difference_as_percent_of_the_mean_size": 68.3, "mean_absolute_difference_in_changes_between_members_as_percent_of_their_mean_size": 12.5}, "CCSD(T) against ωB97M-V": {"on_each_member's_sign": {"agree": 3, "disagree": 0}, "on_each_pair's_order": {"agree": 1, "disagree": 0, "too_close_to_tell": 2}, "mean_difference": 0.03, "mean_absolute_difference_as_percent_of_the_mean_size": 15.0, "mean_absolute_difference_in_changes_between_members_as_percent_of_their_mean_size": 25.0}}}]}